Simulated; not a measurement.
{"formula": "K2AgP", "space_group": "Cmcm", "property": "spin–orbit splittings at the band edges", "method": {"name": "r²SCAN with spin–orbit coupling", "program": "dft", "known_error": "In our tests on 11 semiconductors with no atom heavier than tellurium, r²SCAN's split-off energies were typically 5% under the measured ones (in Carrier and Wei, arXiv:cond-mat/0403409), while its gaps are usually too narrow, and its spin splittings have had only one test against measurement (Sakano et al., arXiv:1205.3005)."}, "notes": ["The bands, and so the gap, were made self-consistent with spin–orbit coupling, with no atom moved.", "The crystal has an inversion, which with time reversal keeps every level twofold, so no band's spins are split.", "Coordinates of k are in the reciprocal axes of the conventional cell.", "The remaining notes are on the crystal's structure and ground state.", "The gap in r²SCAN+rVV10 is typically 20 to 30% too narrow, by our tests."], "values": {"r²SCAN_gap_without_the_coupling_eV": 1.46, "r²SCAN_gap_with_the_coupling_eV": 1.45, "valence_top_at": "zone-boundary point k = (1, 0, 0)", "conduction_bottom_at": "Γ", "valence_spin_splitting_meV": 0, "valence_spin_splitting_coefficient_α_eV_Å": 0, "conduction_spin_splitting_meV": 0, "conduction_spin_splitting_coefficient_α_eV_Å": 0}, "structure": {"cell": {"a": 9.729, "b": 7.679, "c": 5.873}, "sites": [["K", "8g", 0.1704, 0.3605, 0.25], ["Ag", "4a", 0, 0, 0], ["P", "4c", 0, 0.7458, 0.25]], "relaxed_in": "r²SCAN+rVV10", "starting_structure": "a measured one from the Crystallography Open Database"}, "ground_state": {"method": "r²SCAN+rVV10", "program": "dft", "energy_above_hull_meV_per_atom": 0, "magnetic_order": "none"}, "notes_on_the_results": {"notes": ["Without the coupling, neither edge is a threefold level that lies clear of the other bands, so no split-off energy is given."]}, "run_times": {"this_property": ["r²SCAN single point, 2 runs (8 atoms): 6 s (48 k-points) and 10 s (180 k-points) on 4 vCPUs (AMD EPYC).", "r²SCAN single point with band energies, 2 runs (8 atoms, 48 k-points): 6 s (bands at 8 k-points) and 13 s (bands at 70 k-points) on 4 vCPUs.", "r²SCAN+SOC single point with band energies (8 atoms, 48 k-points, with a search for the band edges over many further k-points): 8 s on 16 vCPUs (AMD EPYC).", "Together these used 4.5 vCPU-minutes."]}}